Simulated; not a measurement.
{"step": "CH2CNCH* → CH2CN* + CH*", "face": "CoSi₂(110)", "about": "Part of a network of reactions for the thermal atomic layer deposition of CoSi2 on itself. The slab was cut from the crystal at rev-vdW-DF2's lattice (a = 5.349 Å), and is 7.6 Å thick, with its lowest 60% of atoms held and Co and Si outermost. In rev-vdW-DF2 its surface energy is 16% above that of the lowest face that was tried, (111), at chemical potentials midway between those of the film's equilibria with its two neighbouring solids. In rev-vdW-DF2's tests of this slab with Cl, CO and an adatom, a finer k-mesh than the energies' moved an energy of adsorption by up to 0.03 eV (1.8%), a wider cell (where the site was the same) by 0.02 eV (1.3%), and more held layers by 0.03 eV (1.8%), where the percentages are of those energies' mean size.", "method": "Plane-wave PAW DFT in our DFT code. rev-vdW-DF2 made the structures and vibrations, from starts that learned potentials proposed, and r²SCAN+rVV10, optB88-vdW and RPBE are single points on those structures. optB88-vdW is close kin to rev-vdW-DF2, so their agreement shows little, and RPBE has no dispersion, so it binds large fragments too weakly. A star marks what is adsorbed. Each fragment is alone in its cell on a clean face, where a film that grows is crowded and rough. Energies are electronic, with no zero-point energy unless they say so. The slab is Co30Si60, with its lowest 54 atoms held, in a cell of 1.21 nm² by 22.5 Å, with a dipole correction. Its k-mesh is 2×2 shifted for structures and 3×3 shifted for energies, which are extrapolated from a Gaussian smearing of 0.2 eV. Each energy had a search for lower electronic states. rev-vdW-DF2's also tested for a magnet, and the other methods have spin only where it found one. Wavenumbers are with the slab held still, so by the reduced mass the stretch of a bond to one of its atoms is too low, by up to about half where that atom is much the lighter. Reactants and products are each at their lowest found, and apart, from runs that aren't among those timed here. Atoms count as bonded within 1.22 times the sum of their covalent radii plus 0.1 Å, and hollows of different stacking aren't told apart.", "search": "The learned potential PET-MAD began 18 scans and 40 guesses with the bonds half made, and refined the lowest, which it also tried at 24 other places. Another learned potential climbed from 32 copies of the lowest tops. DFT tried 3 of the lowest paths, and a lower one may exist. Moves between sites and conformers are taken to be faster than the step. One calculator jumped between all these structures, which is the likely cause of any warning on its trajectory's energy.", "known_errors": ["Against 15 barriers of small molecules on Ru, Rh, Ir and NiAl, derived from measurements (three are those of functionals that match molecular beams, one of them RPBE), the mean absolute error was 0.41 eV (46% of the mean size) in rev-vdW-DF2, 0.50 (55%) in r²SCAN+rVV10, 0.35 (39%) in optB88-vdW and 0.16 (18%) in RPBE. On average rev-vdW-DF2 put the 7 from the gas 0.56 eV (77%) too low, the 5 splittings on the surface 0.29 eV (31%) too low and the 3 recombinations 0.28 eV (22%) too high. In rev-vdW-DF2, 29 differences between them of over 0.2 eV (0.87 on average) were 58% off, and 86% had the right sign. So rev-vdW-DF2 missed our pass mark (0.2 eV and 25%, with differences under 50% off and 85% right in sign). RPBE met it. Trends between faces are barely tested. No measured case had a halogen, a precursor or a large ligand, or was on Mo or a silicide.", "A random 162 steps were searched again on PET-MAD alone, about three times as hard and from another seed. In rev-vdW-DF2 its top was over 0.1 eV lower (about 14% of a typical barrier) in 24, and that much higher in 11. Only 10 of the lower ones were converged saddles that lead to the products, and those were at most 0.5 eV lower.", "As a test of the program alone, VASP made r²SCAN+rVV10 single points on the same structures for 1099 steps of smaller fragments without spin. Its barriers differed from our DFT code's by a mean 0.004 eV (0.6% of their mean size), and by at most 0.03."], "outcome": "The top is a saddle that was converged on DFT's forces, with a negative curvature along its mode. DFT relaxations from its two sides gave the structures before and after it. Those could stop at 0.05 eV/Å, so either may be a shelf and no true minimum.", "top_above_the_reactants_eV": {"rev-vdW-DF2": 1.17, "r²SCAN+rVV10": 1.26, "optB88-vdW": 1.05, "RPBE": 1.05, "range": "0.21 eV, 19% of their mean size (0.21 eV without RPBE)"}, "reaction_energy_eV": {"rev-vdW-DF2": -0.04, "r²SCAN+rVV10": -0.05, "optB88-vdW": -0.16, "RPBE": -0.16, "range": "0.12 eV, 117% of their mean size (0.12 eV without RPBE)", "signs": "agree"}, "rates": {"about": "By transition-state theory, at kT/h over the highest in free energy of the top and the two sides, with no tunnelling, diffusion or count of equivalent paths. Where two fragments meet, a constant is per site, and is to be multiplied by both coverages. The adsorbate's atoms vibrate harmonically on a rigid slab, with imaginary modes and those under 50 cm⁻¹ raised to that, which understates the entropy of what is loosely bound.", "°C": [200, 300, 400], "forward": {"rev-vdW-DF2_zero_point_change_to_the_top_eV": -0.07, "rev-vdW-DF2_prefactor_over_the_top_at_300_°C_per_s": "1.2e+13", "log10_rate_constant_per_s": {"rev-vdW-DF2": [1.3, 3.4, 4.9], "r²SCAN+rVV10": [0.4, 2.6, 4.2], "optB88-vdW": [2.5, 4.4, 5.8], "RPBE": [2.5, 4.4, 5.8], "range": [2.1, 1.8, 1.6], "range_without_RPBE": [2.1, 1.8, 1.6]}}, "backward": {"rev-vdW-DF2_zero_point_change_to_the_top_eV": -0.05, "rev-vdW-DF2_prefactor_over_the_top_at_300_°C_per_s": "2.1e+13", "log10_rate_constant_per_s": {"rev-vdW-DF2": [1.0, 3.2, 4.7], "r²SCAN+rVV10": [-0.1, 2.3, 4.0], "optB88-vdW": [0.9, 3.2, 4.7], "RPBE": [0.9, 3.1, 4.7], "range": [1.1, 0.9, 0.7], "range_without_RPBE": [1.1, 0.9, 0.7]}}}, "in_rev-vdW-DF2": {"apart": {"CH2CNCH*": "C to 1 Co and 1 Si; N to 1 Si; C to 1 Si; C to 1 Co", "CH2CN*": "C to 1 Si (×2); N to 2 Si", "CH*": "C to 2 Co and 2 Si"}, "along_the_path": {"before": {"eV_against_the_top_on_the_structures_mesh": -0.97, "parting_C1–N3_Å": 1.48, "bonded": "C to 2 Si; N to 1 Co; C to 1 Si (×2)"}, "top": {"eV_against_the_top_on_the_structures_mesh": 0.0, "parting_C1–N3_Å": 2.25, "bonded": "C to 2 Si; N to 1 Co; C to 1 Si (×2)"}, "after": {"eV_against_the_top_on_the_structures_mesh": -0.16, "parting_C1–N3_Å": 2.95, "bonded": "C to 2 Si; N to 1 Co and 1 Si; C to 1 Si (×2)"}}, "at_the_top": {"bonds_to_the_slab_Å": {"C1–Si(s)": [1.86, 1.86], "N3–Co(s)": [1.9], "C4–Si(s)": [1.93], "C5–Si(s)": [1.98]}, "own_bonds_Å": {"C1–H2": 1.09, "N3–C4": 1.28, "C4–C5": 1.45, "C5–H6": 1.1, "C5–H7": 1.1}, "bader_charge_e": -2.73, "bader_charges_e": {"C1": -1.41, "H2": 0.08, "N3": -1.05, "C4": 0.07, "C5": -0.52, "H6": 0.04, "H7": 0.06}, "work_function_eV": {"clean": 5.09, "with_it": 4.75}, "d_band_centre_of_the_bonded_atoms_when_clean_eV": -1.17, "largest_move_of_a_slab_atom_Å": 0.31, "wavenumbers_cm-1": "241i 157 215 272 348 404 494 530 549 613 649 706 863 956 996 1051 1365 1525 2934 3012 3077", "structure_Å": "C1 0.00 0.00 1.23; H2 0.04 -0.11 2.32; N3 -1.77 1.40 1.23; C4 -1.55 2.65 1.35; C5 -0.41 3.45 1.76; H6 0.39 2.89 2.27; H7 -0.69 4.35 2.33; Si(s) -1.21 -0.67 -0.01; Si(s) 1.33 0.38 -0.01; Co(s) -3.11 0.74 0.06; Si(s) -2.73 3.12 -0.10; Si(s) 0.15 4.06 -0.05"}}, "run_times": ["a search for a fragment's poses with the learned potential PET-MAD (97 atoms): 894 s on 16 vCPUs (AMD EPYC).", "a search for a step's saddles with the learned potential PET-MAD (97 atoms): 490 s on 16 vCPUs (AMD EPYC).", "rev-vdW-DF2 search for a saddle and its ends in our DFT code, with the learned potential PET-MAD choosing the steps, 2 runs (97 atoms): 392 to 1,002 s each on 16 vCPUs (AMD EPYC, Intel Xeon).", "rev-vdW-DF2 relaxation of a slab in our DFT code (90 atoms): 25 s on 16 vCPUs (AMD EPYC).", "rev-vdW-DF2 single point on a slab in our DFT code, with a search for lower electronic states, 3 runs (90 to 97 atoms): 28 to 350 s each on 16 vCPUs (AMD EPYC).", "r²SCAN+rVV10 single point on a slab in our DFT code, with a search for lower electronic states, 2 runs (90 to 97 atoms): 179 to 234 s each on 16 vCPUs (Intel Xeon).", "optB88-vdW single point on a slab in our DFT code, with a search for lower electronic states, 2 runs (90 to 97 atoms): 46 to 71 s each on 16 vCPUs (AMD EPYC, Intel Xeon).", "RPBE single point on a slab in our DFT code, with a search for lower electronic states, 2 runs (90 to 97 atoms): 44 to 50 s each on 16 vCPUs (Intel Xeon).", "searches for saddles and their ends with a learned potential, and not DFT (97 atoms): 37 s on one shared H100.", "rev-vdW-DF2 force constants of an adsorbate by finite differences in our DFT code, 2 runs (97 atoms): 425 to 843 s each on 16 vCPUs (AMD EPYC, Intel Xeon)."]}